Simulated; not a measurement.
{"formula": "Bi2CuO4", "space_group": "P4/ncc", "property": "barrier to an ion's migration", "of": {"ion": "O", "charge": -2, "mechanism": "vacancy", "path": "the easiest"}, "method": {"name": "HSE06 in a supercell, on paths from nudged elastic bands in the learned potential PET-OMat", "program": "The DFT code, with UPET 0.3.1 and ASE 3.30 for the paths", "known_error": "In our tests on 21 barriers of charged defects in insulators, nearly all of them vacancies, HSE06 missed the measured one by 0.16 eV on average and was too low in 17, where r²SCAN missed by 0.13 eV; none of those tests was on a magnet."}, "notes": ["The barrier is the least energy, above the lowest form of one isolated vacancy, at which the hops that were found join into an endless path. The energy to make the vacancy, its binding to other defects, and zero-point motion are left out.", "The supercell has 56 atoms and repeats every 10.3 Å, with the crystal's lattice held. The vacancy is made by removing O²⁻, against a uniform background charge, so no polaron goes with it. The lattice is r²SCAN's, and HSE06's own could give another barrier. The potential has no notion of charge, so its own energies may be those of another charge.", "The potential's own figures come from structures that the learned potential PET-OMat relaxed and DFT didn't. The potential was trained on PBE, and has no notion of charge.", "HSE06 samples the supercell's whole zone with one special k-point.", "The search follows a limited number of forms and hops, and can miss a lower path.", "Fixed settings of the search for hops, unless a run says otherwise: BFGS relaxes the defect's forms to 0.015 eV/Å or for 150 steps, whichever comes first. Each hop is first relaxed halfway along, in up to 5 of the roomiest ways past the atoms in between. Only hops that may bear on a barrier, and a few more, get a band, by one of those ways. Another way gets one only if its middle lies below that band's top, so a lower way can be missed. A band starts with 5 to 9 images between its ends, and has springs of 1 eV/Å² and the improved tangent. FIRE moves it to 0.3 eV/Å or for 25 steps, and then, with its top image climbing and looser limits for the others, to 0.04 eV/Å or for 80 steps. A band that passes a resting place is split there. A top image that hasn't settled is then moved on its own, by BFGS. A hop is given up if its ends relax to other places, if over 0.12 eV/Å is left on its top image, or if an atom jumps over 2.2 Å between images. In a larger cell BFGS relaxes each form and saddle to 0.01 eV/Å or for 110 steps, with a saddle kept from moving along its unstable mode, or along its band if none is found. It counts as lost there if its fastest atom's distance to one of its 4 nearest neighbours changes by over 0.3 Å. Any band still running 120 minutes into the search is stopped, and so is any relaxation at 180 minutes.", "Fixed settings of the denser bands in PET-OMat: up to 12 hops that still have no saddle, and may decide the easiest path or the barrier that was asked for, get such bands from two starts, and keep the lower. Those have 7 to 35 images between their ends, whatever number the run has set, and springs of 5 eV/Å². FIRE moves them whole for up to 250 steps, and only then do their top images climb, by BFGS. They are given up 220 minutes into the search, and in this potential the search's other two limits on time are 180 minutes longer than usual.", "Fixed settings of DFT's correction of a hop: it takes up to 10 quasi-Newton steps, which start from the potential's force constants and move no atom over 0.2 Å. They end once the next is predicted to change the energy by under 0.02 eV, or 0.06 after the last that is allowed, and that change is added. A saddle whose first forces reach 0.15 eV/Å (rms) is also tested by a step off it, if any step is left. HSE06 takes its own such steps after the semilocal functional's, from that one's geometry and force constants wherever it has settled the cell.", "The values leave out spin–orbit coupling.", "The remaining notes are on the crystal's structure and ground state.", "r²SCAN can choose the wrong magnetic order, or give one to a crystal that really has none."], "caution": "Some of these results are doubtful; see the notes after them.", "values": {"barrier_eV": 0.63, "hops_calculated_in_DFT": [{"between": "two O sites", "length_Å": 2.79, "saddle_above_the_lowest_form_eV": 0.62}, {"between": "two O sites", "length_Å": 2.73, "direction": "in the ab plane", "saddle_above_the_lowest_form_eV": 0.63}, {"between": "two O sites", "length_Å": 2.98, "saddle_above_the_lowest_form_eV": 1.06}], "neighbours_of_the_moving_ion": {"at_the_limiting_saddle": "1 Cu at 1.81 Å and 2 Bi at 2.27 to 2.49 Å", "nearest_other_atom_there": "O at 2.96 Å", "nearest_Cu_there_had_they_not_moved": "1.72 Å", "nearest_Cu_when_it_is_on_its_lattice_site": "1 at 1.93 Å"}, "by_the_learned_potential_alone": {"barrier_without_size_correction_eV": 0.6, "energies_along_the_limiting_hop_without_size_correction_eV": [0.01, 0.24, 0.6, 0.5, 0.17, 0.03, 0.0], "limiting_hop_bows_by_Å": 0.5}}, "structure": {"origin_choice": 2, "cell": {"a": 8.497, "c": 5.849}, "sites": [["Bi", "8f", 0.0815, 0.9185, 0.25], ["Cu", "4c", 0.25, 0.25, 0.0772], ["O", "16g", 0.0488, 0.1439, 0.0895]], "relaxed_in": "r²SCAN", "starting_structure": "a measured one from the Crystallography Open Database"}, "ground_state": {"method": "r²SCAN", "program": "dft", "energy_above_hull_meV_per_atom": 0, "magnetic_order": "antiferromagnetic"}, "notes_on_the_results": {"notes": ["The barrier isn't corrected for the strain between the defect and its periodic copies, which is often worth 0.1 eV. The potential's correction, from a cell of 224 atoms (16.8 Å), wasn't applied, since the potential misses HSE06's energy for a form or saddle here by over 0.2 eV. The potential's own barrier is about the same in both cells, at 0.60 and 0.55 eV. By a sum over point charges, the charge's interaction with its copies makes the barrier too high by about 0.4 eV divided by the static permittivity, which wasn't calculated.", "For comparison, r²SCAN by the DFT code puts the limiting saddle 0.60 eV above the same form of the vacancy, in the same supercell, where HSE06 has 0.63.", "The supercell's net moment is 0.0 μB with the vacancy at rest, and 0.0 at the saddle. Each was started from one pattern of spins, and other states of the spins or orbitals, which weren't searched, could shift the barrier.", "On the vacancy as r²SCAN had relaxed it, HSE06 found forces of 0.31 eV/Å (rms), and took 1 step, which moved atoms by up to 0.07 Å. On the saddle as r²SCAN had relaxed it, HSE06 found forces of 0.33 eV/Å (rms), and took 2 steps, which moved atoms by up to 0.09 Å.", "Of 7 candidate hops, the potential has a finished band for 6. With no correction for the cell's size, it has the limiting hop's top at 0.60 eV. The lowest hops that this calculation left to the potential are one of 3.14 Å, with its top at 1.08 eV; one of 3.95 Å along ⟨211⟩, at 1.50 eV; one of 3.44 Å in the ac plane, at 1.56 eV. Those with no finished band include one of 3.87 Å along ⟨210⟩, whose roughly relaxed middle lies at 3.10 eV.", "HSE06's barrier was sought only for the easiest path. In the semilocal functional, the easiest path takes 0.68 eV, and joining hops into one network in all three directions takes 0.68 eV, by a calculation that rests partly on structures which only the potential relaxed.", "To the potential this lattice is squeezed, with a mean pressure of 1.3 GPa, which can shift its own values. PET-OMat takes no spins as input, and learned mostly from parallel ones.", "In the supercell the potential has 0.60 eV for the saddle that limits its own easiest path, and on the same structures, with no atom moved, a second potential, MACE-MPA-0, has 0.51 eV.", "The remaining notes are on the crystal's structure and ground state.", "Without a U, the gap in r²SCAN of a compound with moments on an open d shell can be several times too narrow."]}, "run_times": {"this_property": ["PBEsol+U single point, 2 runs (28 atoms, 8 k-points, spin-polarised): 13 to 16 s each on 4 vCPUs.", "PBEsol+U search for the lowest filling of the orbitals (28 atoms, 8 k-points, spin-polarised, light settings): 23 s on 4 vCPUs (AMD EPYC).", "HSE06 single point, 16 runs (spin-polarised): from 48 s to 3.4 min (both of those: 55 atoms, 1 k-point, charged cell) on 16 vCPUs, summing to 33 min.", "r²SCAN single point, 30 runs (spin-polarised): from 13 s to 2.7 min (both of those: 55 atoms, 1 k-point, charged cell) on 4 vCPUs, summing to 35 min.", "The learned potential PET-OMat, relaxations and nudged elastic bands for a vacancy's hops, then single points of the smaller cell in MACE-MPA-0 (55 atoms, at least 6 paths, minima and saddles relaxed again with 223 atoms): 4.7 min on 16 vCPUs (AMD EPYC).", "The learned potential PET-OMat, finite-difference Hessian to precondition DFT's steps, 4 runs (55 atoms): 30 to 40 s each on 4 vCPUs (AMD EPYC), summing to 2.5 min.", "Together these used 13 vCPU-hours."]}}